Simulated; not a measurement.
{"formula": "BaV2SiO8", "space_group": "P-3", "property": "effective masses", "method": {"name": "r²SCAN without spin–orbit coupling or phonons, as the bare bands' conductivity masses, averaged over each edge's carriers at 300 K", "program": "The DFT code and BoltzTraP2 26.3.1"}, "notes": ["A carrier's mass is the harmonic mean over directions.", "The distance to the next band is the least at one k-point, among the states within 0.1 eV of the edge.", "Coordinates of k are in the reciprocal axes of the conventional cell.", "The remaining notes are on the crystal's structure and ground state.", "In our tests on thirteen oxides of pentavalent V, the gap in r²SCAN was from 13% narrower than the measured one to 30% wider, and more often wider."], "caution": "Some of these results are doubtful; see the notes after them.", "values": {"electron_mass_mₑ": 6.4, "electron_masses_by_direction_mₑ": {"in the ab plane": 7.2, "along c": 5.3}, "electron_density_of_states_mass_mₑ": 8.6, "effective_density_of_conduction_states_at_300_K_per_cm3": 6.3e+20, "conduction_bottom_at": "near k = (0.66, −0.34, 0.11)", "distance_to_the_next_conduction_band_eV": 0.0, "hole_mass_mₑ": 3.4, "hole_masses_by_direction_mₑ": {"in the ab plane": 3.1, "along c": 4.3}, "hole_density_of_states_mass_mₑ": 6.8, "effective_density_of_valence_states_at_300_K_per_cm3": 4.4e+20, "valence_top_at": "A", "distance_to_the_next_valence_band_eV": 0.04}, "structure": {"cell": {"a": 5.181, "c": 7.133}, "sites": [["Ba", "1a", 0, 0, 0], ["V", "2d", "1/3", "2/3", 0.285], ["Si", "1b", 0, 0, 0.5], ["O", "2d", "1/3", "2/3", 0.0532], ["O", "6g", 0.0841, 0.3065, 0.3522]], "relaxed_in": "r²SCAN", "starting_structure": "a calculated one from the Alexandria database"}, "ground_state": {"method": "r²SCAN", "program": "dft", "energy_above_hull_meV_per_atom": 36, "magnetic_order": "none"}, "notes_on_the_results": {"on_the_method": {"known_error": "We have no test on bands as narrow as its electrons' and holes', whose masses depend strongly on the functional, and whose real carriers often hop as small polarons."}}, "run_times": {"this_property": ["r²SCAN single point with band energies, 2 runs (12 atoms, 72 k-points): 5 s (bands at 1 k-point) and 15 s (bands at 68 k-points) on 4 vCPUs (AMD EPYC).", "r²SCAN single point with band energies, 4 runs (12 atoms, 72 k-points): from 9 s (bands at 115 k-points) to 24 s (bands at 320 k-points) on 16 vCPUs (AMD EPYC), summing to 58 s.", "BoltzTraP2, band interpolation and Boltzmann transport (12 atoms, 9 bands, 436 irreducible k-points): 9 s on 4 vCPUs (AMD EPYC).", "Together these used 17 vCPU-minutes."]}}